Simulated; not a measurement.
{"material": "amorphous Si₁O₁.₂₂N₀.₅₂ on SiGe", "family": "amorphous insulators on silicon, germanium and other cubic channels", "design": {"channel": "SiGe", "host": "Si", "guest": null, "share": 0.5, "nitrogen": 0.3}, "what": "one periodic stack of amorphous Si₁O₁.₂₂N₀.₅₂ and SiGe(001), with two interfaces", "formula": "Ge44N32O74Si97", "method": "A stack is periodic, with two abrupt interfaces on SiGe(001), and has no native oxide, interlayer, hydrogen or fixed charge. The insulator has just enough extra anions to take the electrons of the faces' cut bonds. The channel is an unstrained, ordered cell of eight atoms, and not a random alloy. The insulator was melted and quenched between the faces by the learned potential PET-MAD, with every mass set to 25 u, under restraints that keep the channel whole, its back bonds free of anions, the anions apart and the film unpolarised. Then r²SCAN relaxed it for up to about eight steps at one k-point, with the channel's inner planes held, and lined up the two sides by the potentials at their atoms. The insulator's edges are medians over 6 cells of the glass alone, which PET-MAD quenched and r²SCAN relaxed. They are from PBE0 with 1/ε∞ of exact exchange, in one snapshot of PET-MAD's zero-point and 300 K vibrations. The channel's edges are HSE06's at r²SCAN's lattice, with the valence edge raised as spin–orbit coupling raises r²SCAN's. The code is our DFT code, but for the channel's lattice and spin–orbit shift and the glass's ε∞, which are VASP's.", "check_against_measurements": {"summary": "This method failed its check, against internal photoemission from one group on 12 channels and photoemission from seven groups on silicon. Between channels, a change in the insulator's conduction edge over the channel's valence edge was 0.68 eV off (root mean square), where 0.5 was allowed and predicting no change gives 0.70. A change of insulator was 0.69 eV off for electrons, against 0.64, and 0.87 for holes, against 0.92. Without silica, both were about twice as far off as predicting no change. Against internal photoemission, the conduction edges of insulators other than silica lay 0.5 eV too low on silicon, on average, and 0.5 eV too high on germanium. Barriers for holes were 0.7 eV too high on average, and Al₂O₃'s and HfO₂'s on silicon 0.9 to 2.3 eV too high. Nine of the alloy channels weren't compared, SiGe among them. The channel's gap, which the barrier for electrons subtracts, is unchecked, as are the density, the permittivity and the bonds.", "properties": {}}, "caveats": ["The potential feels no long-range field, and it sets where the ions near the interface end up, and so the interface's dipole. Melting eight pairs again in r²SCAN moved their mean barriers by up to 0.7 eV, and the standard errors leave that out.", "A stack has a gap if r²SCAN gives it over 0.3 eV at its one k-point. The others are averaged in, and the mean is unsound if they are the majority.", "By our own rule, a cell is partly crystallised if its cations' strongest Bragg peak is over half a perfect crystal's. Glassy ones have 0.15 to 0.4 of it, and some lie between.", "The hybrid's gaps of these glasses can miss those of real films by about 2 eV either way. Silica's is 9.9 eV against a measured 8.9 (Afanas'ev and Stesmans, 2000)."], "this_stack": {"electron_barrier_ev": null, "hole_barrier_ev": null, "r2scan_gap_at_one_k_point_ev": 0.264}, "mean_of_all_stacks": {"electron_barrier_ev": null, "hole_barrier_ev": null, "percent_with_a_gap": 30.0}, "partly_crystallised": false, "strongest_bragg_peak_of_the_cations": 0.151, "mean_atom_of_the_channel_faces": {"bonds_to_insulator_anions": 1.938, "bonds_to_insulator_cations": 0.062, "bonds_along_the_face": 0.0, "share_with_under_four_bonds": 0.125}, "largest_force_left_ev_angstrom": 0.093, "quench_ps": 13.8, "structure_from_learned_potential": {"lattice_angstrom": [[11.106, 0.0, 0.0], [0.0, 11.106, 0.0], [0.0, 0.0, 32.27]], "sites_fractional": [["Si", 0.0746, 0.0165, 0.4439], ["Ge", 0.2421, 0.2534, 0.4205], ["Si", 0.0388, 0.5322, 0.448], ["Ge", 0.2456, 0.7447, 0.4252], ["Si", 0.5311, 0.005, 0.4331], ["Ge", 0.7401, 0.2124, 0.4396], ["Si", 0.4624, 0.4475, 0.4348], ["Ge", 0.7704, 0.7485, 0.4219], ["Si", 0.1047, 0.3907, 0.3877], ["Ge", 0.3854, 0.1159, 0.3884], ["Si", 0.129, 0.8848, 0.3861], ["Ge", 0.385, 0.6095, 0.3891], ["Si", 0.6211, 0.3637, 0.3927], ["Ge", 0.9023, 0.1135, 0.3976], ["Si", 0.6291, 0.8751, 0.3852], ["Ge", 0.8963, 0.6077, 0.3851], ["Si", 0.9981, 0.2494, 0.3469], ["Ge", 0.252, 0.0044, 0.3433], ["Si", 0.006, 0.7535, 0.3445], ["Ge", 0.2452, 0.4998, 0.3447], ["Si", 0.5055, 0.2467, 0.3454], ["Ge", 0.7572, 0.0069, 0.3465], ["Si", 0.5029, 0.7464, 0.3456], ["Ge", 0.7429, 0.4957, 0.3467], ["Si", 0.1223, 0.125, 0.3011], ["Ge", 0.3778, 0.375, 0.3011], ["Si", 0.1223, 0.625, 0.3011], ["Ge", 0.3778, 0.875, 0.3011], ["Si", 0.6223, 0.125, 0.3011], ["Ge", 0.8778, 0.375, 0.3011], ["Si", 0.6223, 0.625, 0.3011], ["Ge", 0.8778, 0.875, 0.3011], ["Si", 0.0027, 0.0, 0.2581], ["Ge", 0.2472, 0.25, 0.2581], ["Si", 0.0027, 0.5, 0.2581], ["Ge", 0.2472, 0.75, 0.2581], ["Si", 0.5027, 0.0, 0.2581], ["Ge", 0.7472, 0.25, 0.2581], ["Si", 0.5027, 0.5, 0.2581], ["Ge", 0.7472, 0.75, 0.2581], ["Si", 0.1223, 0.375, 0.2151], ["Ge", 0.3778, 0.125, 0.2151], ["Si", 0.1223, 0.875, 0.2151], ["Ge", 0.3778, 0.625, 0.2151], ["Si", 0.6223, 0.375, 0.2151], ["Ge", 0.8778, 0.125, 0.2151], ["Si", 0.6223, 0.875, 0.2151], ["Ge", 0.8778, 0.625, 0.2151], ["Si", 0.0027, 0.25, 0.1721], ["Ge", 0.2472, 0.0, 0.1721], ["Si", 0.0027, 0.75, 0.1721], ["Ge", 0.2472, 0.5, 0.1721], ["Si", 0.5027, 0.25, 0.1721], ["Ge", 0.7472, 0.0, 0.1721], ["Si", 0.5027, 0.75, 0.1721], ["Ge", 0.7472, 0.5, 0.1721], ["Si", 0.1223, 0.125, 0.1291], ["Ge", 0.3778, 0.375, 0.1291], ["Si", 0.1223, 0.625, 0.1291], ["Ge", 0.3778, 0.875, 0.1291], ["Si", 0.6223, 0.125, 0.1291], ["Ge", 0.8778, 0.375, 0.1291], ["Si", 0.6223, 0.625, 0.1291], ["Ge", 0.8778, 0.875, 0.1291], ["Si", 0.9998, 0.0003, 0.0849], ["Ge", 0.2413, 0.2548, 0.0851], ["Si", 0.9991, 0.5085, 0.0846], ["Ge", 0.2448, 0.7468, 0.0862], ["Si", 0.4996, 0.0046, 0.0866], ["Ge", 0.7472, 0.2519, 0.0892], ["Si", 0.4986, 0.5049, 0.0878], ["Ge", 0.7455, 0.757, 0.0823], ["Si", 0.1143, 0.3817, 0.0411], ["Ge", 0.3767, 0.1329, 0.0444], ["Si", 0.1196, 0.8684, 0.0434], ["Ge", 0.3832, 0.6305, 0.0425], ["Si", 0.6192, 0.3787, 0.0491], ["Ge", 0.8784, 0.1385, 0.0454], ["Si", 0.6132, 0.8859, 0.0404], ["Ge", 0.89, 0.6447, 0.0368], ["Si", 0.9702, 0.2783, 0.9989], ["Ge", 0.2652, 0.9808, 0.0066], ["Si", 0.0327, 0.7525, 0.9872], ["Ge", 0.2558, 0.4996, 0.0013], ["Si", 0.5123, 0.2518, 0.0045], ["Ge", 0.7189, 0.0502, 0.0049], ["Si", 0.4672, 0.7827, 0.9991], ["Ge", 0.7667, 0.4824, 0.0111], ["N", 0.3641, 0.8078, 0.7173], ["O", 0.1933, 0.1395, 0.7364], ["O", 0.5387, 0.2718, 0.5389], ["Si", 0.4402, 0.8526, 0.4951], ["N", 0.1018, 0.6796, 0.4521], ["Si", 0.8856, 0.2897, 0.6104], ["O", 0.9469, 0.6191, 0.7339], ["N", 0.3241, 0.3843, 0.4458], ["O", 0.4266, 0.3543, 0.8917], ["Si", 0.5901, 0.5157, 0.8042], ["Si", 0.4411, 0.8753, 0.6796], ["O", 0.8198, 0.2658, 0.6548], ["N", 0.262, 0.4801, 0.9435], ["Si", 0.0578, 0.7151, 0.6611], ["O", 0.1648, 0.1303, 0.4514], ["Si", 0.6843, 0.5121, 0.7098], ["O", 0.0285, 0.975, 0.7585], ["N", 0.543, 0.9733, 0.4863], ["O", 0.8789, 0.8177, 0.4571], ["O", 0.4736, 0.5072, 0.5592], ["O", 0.7342, 0.582, 0.5093], ["O", 0.6127, 0.1611, 0.9854], ["O", 0.1215, 0.567, 0.5794], ["O", 0.3816, 0.5096, 0.7336], ["O", 0.1663, 0.3718, 0.6261], ["O", 0.637, 0.1743, 0.7165], ["N", 0.0798, 0.9186, 0.4872], ["O", 0.1702, 0.0295, 0.9661], ["Si", 0.8721, 0.5383, 0.4972], ["Si", 0.3469, 0.3505, 0.933], ["Si", 0.7651, 0.6195, 0.8759], ["O", 0.5157, 0.8593, 0.5746], ["N", 0.8561, 0.3739, 0.9809], ["Si", 0.177, 0.7018, 0.5809], ["N", 0.7416, 0.1659, 0.4967], ["Si", 0.9432, 0.3241, 0.7892], ["Si", 0.2389, 0.7467, 0.7265], ["N", 0.4982, 0.711, 0.5114], ["N", 0.0317, 0.2018, 0.8002], ["O", 0.4919, 0.7518, 0.6464], ["O", 0.3306, 0.3118, 0.703], ["N", 0.0091, 0.1935, 0.6098], ["Si", 0.7462, 0.1752, 0.7499], ["N", 0.9813, 0.1689, 0.524], ["O", 0.9175, 0.7473, 0.6657], ["Si", 0.8862, 0.9418, 0.7645], ["O", 0.8817, 0.2999, 0.902], ["O", 0.4409, 0.3433, 0.9731], ["N", 0.1208, 0.0912, 0.8883], ["N", 0.5715, 0.4333, 0.6874], ["N", 0.3458, 0.9384, 0.8737], ["O", 0.4653, 0.5982, 0.7997], ["Si", 0.8505, 0.7124, 0.709], ["O", 0.1486, 0.3233, 0.8579], ["Si", 0.416, 0.4278, 0.6945], ["Si", 0.8836, 0.3286, 0.6952], ["O", 0.0401, 0.2201, 0.96], ["Si", 0.5242, 0.2931, 0.8596], ["Si", 0.1442, 0.4549, 0.8343], ["O", 0.6191, 0.1183, 0.4251], ["O", 0.2755, 0.4674, 0.8121], ["N", 0.2063, 0.6393, 0.7618], ["N", 0.3483, 0.9223, 0.6334], ["Si", 0.4121, 0.8105, 0.6048], ["O", 0.5612, 0.3145, 0.6141], ["N", 0.125, 0.5792, 0.8703], ["O", 0.0187, 0.7033, 0.805], ["O", 0.7303, 0.8158, 0.958], ["Si", 0.1474, 0.1433, 0.9367], ["O", 0.3281, 0.9058, 0.524], ["Si", 0.1826, 0.9222, 0.5294], ["Si", 0.0465, 0.6011, 0.7704], ["O", 0.1326, 0.7898, 0.5444], ["O", 0.8225, 0.9067, 0.8909], ["O", 0.1174, 0.6639, 0.958], ["N", 0.5247, 0.4734, 0.483], ["O", 0.7013, 0.8151, 0.6164], ["O", 0.3982, 0.1432, 0.5964], ["Si", 0.5417, 0.0588, 0.7172], ["O", 0.6192, 0.5732, 0.6213], ["O", 0.6824, 0.1759, 0.7955], ["Si", 0.6602, 0.0442, 0.5192], ["O", 0.8173, 0.4593, 0.6961], ["O", 0.1242, 0.7704, 0.6214], ["O", 0.4081, 0.0982, 0.7004], ["Si", 0.0391, 0.7109, 0.8545], ["N", 0.5721, 0.9395, 0.689], ["Si", 0.058, 0.1337, 0.5645], ["Si", 0.203, 0.9646, 0.8617], ["O", 0.6607, 0.7111, 0.891], ["N", 0.3151, 0.3465, 0.5275], ["N", 0.3319, 0.7018, 0.5803], ["Si", 0.0768, 0.4832, 0.6175], ["Si", 0.4867, 0.9852, 0.8731], ["O", 0.8434, 0.3366, 0.826], ["Si", 0.4591, 0.389, 0.5265], ["Si", 0.5723, 0.084, 0.8095], ["Si", 0.6495, 0.9158, 0.5816], ["O", 0.8676, 0.3917, 0.5087], ["O", 0.0283, 0.302, 0.6854], ["O", 0.5108, 0.0424, 0.7671], ["O", 0.5371, 0.3855, 0.8199], ["Si", 0.6121, 0.7942, 0.928], ["O", 0.8994, 0.6826, 0.8716], ["O", 0.7994, 0.2679, 0.5717], ["N", 0.6209, 0.0738, 0.5726], ["N", 0.191, 0.056, 0.8176], ["O", 0.8519, 0.9321, 0.813], ["O", 0.1184, 0.7755, 0.7016], ["O", 0.1137, 0.446, 0.4818], ["Si", 0.8829, 0.4182, 0.9299], ["O", 0.8126, 0.0322, 0.9605], ["O", 0.0758, 0.5699, 0.6585], ["N", 0.1759, 0.0344, 0.57], ["O", 0.2925, 0.58, 0.5077], ["O", 0.5548, 0.9231, 0.915], ["O", 0.9464, 0.6637, 0.5139], ["N", 0.7082, 0.6627, 0.6923], ["Si", 0.7688, 0.9787, 0.8511], ["N", 0.6183, 0.9635, 0.8397], ["Si", 0.8365, 0.9022, 0.94], ["Si", 0.256, 0.438, 0.4931], ["O", 0.3979, 0.4723, 0.6459], ["Si", 0.1115, 0.0875, 0.774], ["N", 0.8574, 0.2833, 0.7453], ["O", 0.7266, 0.9171, 0.5379], ["O", 0.8073, 0.1165, 0.8619], ["Si", 0.6419, 0.7045, 0.6447], ["O", 0.3681, 0.8358, 0.4509], ["O", 0.9613, 0.8414, 0.9561], ["Si", 0.1341, 0.5506, 0.9233], ["N", 0.3545, 0.8664, 0.9862], ["N", 0.036, 0.4581, 0.7935], ["O", 0.8107, 0.0474, 0.7432], ["O", 0.2652, 0.2319, 0.9376], ["O", 0.659, 0.2997, 0.88], ["O", 0.788, 0.5186, 0.9129], ["N", 0.2167, 0.1424, 0.6531], ["Si", 0.6032, 0.6106, 0.4882], ["Si", 0.3989, 0.6227, 0.5397], ["O", 0.6972, 0.5624, 0.8356], ["O", 0.0179, 0.4694, 0.9335], ["O", 0.8449, 0.8217, 0.7411], ["Si", 0.0024, 0.7694, 0.4811], ["Si", 0.792, 0.2592, 0.865], ["Si", 0.1222, 0.1781, 0.8439], ["Si", 0.8525, 0.2488, 0.5241], ["Si", 0.1085, 0.2488, 0.6454], ["Si", 0.2888, 0.0574, 0.6134], ["O", 0.527, 0.7153, 0.9589], ["O", 0.1095, 0.8379, 0.8648], ["O", 0.9425, 0.4275, 0.6097], ["O", 0.6598, 0.5099, 0.7597], ["Si", 0.5297, 0.1984, 0.5828], ["N", 0.4899, 0.1457, 0.8498], ["Si", 0.3364, 0.5564, 0.7782], ["Si", 0.2874, 0.1727, 0.6999], ["Si", 0.5427, 0.4492, 0.6339], ["O", 0.6407, 0.6696, 0.4441]]}, "structure_after_r2scan": {"lattice_angstrom": [[11.106, 0.0, 0.0], [0.0, 11.106, 0.0], [0.0, 0.0, 32.27]], "sites_fractional": [["Si", 0.0688, 0.0153, 0.442], ["Ge", 0.2383, 0.253, 0.4197], ["Si", 0.0357, 0.5281, 0.4474], ["Ge", 0.2422, 0.7418, 0.4248], ["Si", 0.5286, 0.0044, 0.4322], ["Ge", 0.7343, 0.211, 0.4387], ["Si", 0.46, 0.4464, 0.4334], ["Ge", 0.7663, 0.7484, 0.4231], ["Si", 0.1012, 0.3916, 0.3856], ["Ge", 0.3806, 0.1147, 0.3873], ["Si", 0.1281, 0.8822, 0.3861], ["Ge", 0.3829, 0.6096, 0.3899], ["Si", 0.6183, 0.3622, 0.3923], ["Ge", 0.8987, 0.1149, 0.3982], ["Si", 0.627, 0.8728, 0.3843], ["Ge", 0.8875, 0.6134, 0.3826], ["Si", 0.9956, 0.2477, 0.3463], ["Ge", 0.2491, 0.0011, 0.3426], ["Si", 0.0063, 0.7527, 0.344], ["Ge", 0.2452, 0.5, 0.3443], ["Si", 0.504, 0.2448, 0.3451], ["Ge", 0.7566, 0.0056, 0.3467], ["Si", 0.5004, 0.7439, 0.3455], ["Ge", 0.7408, 0.4919, 0.3459], ["Si", 0.1223, 0.125, 0.3011], ["Ge", 0.3778, 0.375, 0.3011], ["Si", 0.1223, 0.625, 0.3011], ["Ge", 0.3778, 0.875, 0.3011], ["Si", 0.6223, 0.125, 0.3011], ["Ge", 0.8778, 0.375, 0.3011], ["Si", 0.6223, 0.625, 0.3011], ["Ge", 0.8778, 0.875, 0.3011], ["Si", 0.0027, 0.0, 0.2581], ["Ge", 0.2472, 0.25, 0.2581], ["Si", 0.0027, 0.5, 0.2581], ["Ge", 0.2472, 0.75, 0.2581], ["Si", 0.5027, 0.0, 0.2581], ["Ge", 0.7472, 0.25, 0.2581], ["Si", 0.5027, 0.5, 0.2581], ["Ge", 0.7472, 0.75, 0.2581], ["Si", 0.1223, 0.375, 0.2151], ["Ge", 0.3778, 0.125, 0.2151], ["Si", 0.1223, 0.875, 0.2151], ["Ge", 0.3778, 0.625, 0.2151], ["Si", 0.6223, 0.375, 0.2151], ["Ge", 0.8778, 0.125, 0.2151], ["Si", 0.6223, 0.875, 0.2151], ["Ge", 0.8778, 0.625, 0.2151], ["Si", 0.0027, 0.25, 0.1721], ["Ge", 0.2472, 0.0, 0.1721], ["Si", 0.0027, 0.75, 0.1721], ["Ge", 0.2472, 0.5, 0.1721], ["Si", 0.5027, 0.25, 0.1721], ["Ge", 0.7472, 0.0, 0.1721], ["Si", 0.5027, 0.75, 0.1721], ["Ge", 0.7472, 0.5, 0.1721], ["Si", 0.1223, 0.125, 0.1291], ["Ge", 0.3778, 0.375, 0.1291], ["Si", 0.1223, 0.625, 0.1291], ["Ge", 0.3778, 0.875, 0.1291], ["Si", 0.6223, 0.125, 0.1291], ["Ge", 0.8778, 0.375, 0.1291], ["Si", 0.6223, 0.625, 0.1291], ["Ge", 0.8778, 0.875, 0.1291], ["Si", 0.0008, 0.998, 0.0852], ["Ge", 0.2441, 0.2542, 0.0842], ["Si", 0.9998, 0.5048, 0.0845], ["Ge", 0.2476, 0.7444, 0.086], ["Si", 0.5004, 0.0035, 0.0859], ["Ge", 0.7508, 0.2498, 0.0887], ["Si", 0.4986, 0.5031, 0.0871], ["Ge", 0.7461, 0.7566, 0.0825], ["Si", 0.1147, 0.3811, 0.0398], ["Ge", 0.3766, 0.129, 0.0423], ["Si", 0.1227, 0.8683, 0.0433], ["Ge", 0.3859, 0.6302, 0.0408], ["Si", 0.6168, 0.3723, 0.0482], ["Ge", 0.8821, 0.1352, 0.0443], ["Si", 0.6138, 0.882, 0.0396], ["Ge", 0.8888, 0.6417, 0.0367], ["Si", 0.9752, 0.2741, 0.9975], ["Ge", 0.2669, 0.9743, 0.0045], ["Si", 0.0368, 0.7441, 0.9894], ["Ge", 0.2425, 0.5162, 0.9977], ["Si", 0.5178, 0.2421, 0.0025], ["Ge", 0.7247, 0.0423, 0.0041], ["Si", 0.468, 0.7811, 0.9972], ["Ge", 0.7755, 0.47, 0.0143], ["N", 0.3657, 0.8072, 0.7163], ["O", 0.1933, 0.1335, 0.7346], ["O", 0.5367, 0.2685, 0.5379], ["Si", 0.4379, 0.8499, 0.4939], ["N", 0.097, 0.6767, 0.4501], ["Si", 0.8853, 0.2879, 0.6088], ["O", 0.9495, 0.6163, 0.7324], ["N", 0.3215, 0.3825, 0.4437], ["O", 0.4271, 0.3478, 0.8898], ["Si", 0.5913, 0.511, 0.8034], ["Si", 0.4409, 0.8736, 0.6783], ["O", 0.8208, 0.2635, 0.6532], ["N", 0.2637, 0.4708, 0.9417], ["Si", 0.0563, 0.7143, 0.6595], ["O", 0.1595, 0.1297, 0.4484], ["Si", 0.6845, 0.508, 0.709], ["O", 0.0305, 0.9688, 0.7566], ["N", 0.5409, 0.9709, 0.4847], ["O", 0.877, 0.8155, 0.4571], ["O", 0.4685, 0.5042, 0.5576], ["O", 0.7313, 0.5766, 0.5078], ["O", 0.6188, 0.1519, 0.9831], ["O", 0.1175, 0.5656, 0.5768], ["O", 0.3832, 0.5081, 0.7325], ["O", 0.1649, 0.3714, 0.6234], ["O", 0.6403, 0.1707, 0.7149], ["N", 0.078, 0.9166, 0.4852], ["O", 0.1675, 0.0251, 0.9653], ["Si", 0.8695, 0.5347, 0.4965], ["Si", 0.3513, 0.3428, 0.9322], ["Si", 0.7659, 0.6158, 0.8749], ["O", 0.5125, 0.8549, 0.5729], ["N", 0.8585, 0.3684, 0.98], ["Si", 0.1724, 0.7004, 0.5791], ["N", 0.7392, 0.1613, 0.4953], ["Si", 0.9455, 0.3187, 0.7878], ["Si", 0.2412, 0.7443, 0.7255], ["N", 0.4944, 0.7074, 0.5096], ["N", 0.0349, 0.1964, 0.7984], ["O", 0.4896, 0.7491, 0.6452], ["O", 0.3278, 0.3103, 0.7021], ["N", 0.0099, 0.1933, 0.6078], ["Si", 0.7493, 0.1702, 0.7484], ["N", 0.9804, 0.1662, 0.5218], ["O", 0.9171, 0.7487, 0.6654], ["Si", 0.8883, 0.9377, 0.7636], ["O", 0.8831, 0.3008, 0.9008], ["O", 0.4492, 0.3331, 0.9705], ["N", 0.1264, 0.0866, 0.8868], ["N", 0.5717, 0.4292, 0.6866], ["N", 0.3508, 0.9318, 0.872], ["O", 0.4672, 0.5942, 0.7988], ["Si", 0.8508, 0.7092, 0.7085], ["O", 0.1497, 0.3177, 0.856], ["Si", 0.4159, 0.4243, 0.6939], ["Si", 0.8843, 0.3257, 0.6939], ["O", 0.0426, 0.2189, 0.9575], ["Si", 0.5253, 0.2873, 0.8579], ["Si", 0.146, 0.449, 0.8325], ["O", 0.6158, 0.1164, 0.4221], ["O", 0.277, 0.4622, 0.8104], ["N", 0.2083, 0.6362, 0.7604], ["N", 0.3463, 0.92, 0.6318], ["Si", 0.4091, 0.8075, 0.6037], ["O", 0.5611, 0.3119, 0.6129], ["N", 0.1271, 0.5745, 0.8688], ["O", 0.0209, 0.699, 0.8038], ["O", 0.7369, 0.8055, 0.9563], ["Si", 0.1501, 0.1385, 0.9355], ["O", 0.3247, 0.903, 0.5219], ["Si", 0.1798, 0.9209, 0.5278], ["Si", 0.0485, 0.597, 0.7692], ["O", 0.1293, 0.786, 0.5413], ["O", 0.8307, 0.9022, 0.8903], ["O", 0.1312, 0.6436, 0.9649], ["N", 0.5218, 0.4697, 0.4817], ["O", 0.6986, 0.8107, 0.6149], ["O", 0.3966, 0.1406, 0.5946], ["Si", 0.544, 0.0563, 0.7157], ["O", 0.6169, 0.57, 0.6201], ["O", 0.6871, 0.1702, 0.7942], ["Si", 0.6573, 0.0412, 0.5185], ["O", 0.8173, 0.4559, 0.6947], ["O", 0.1172, 0.7704, 0.6187], ["O", 0.4104, 0.0985, 0.6994], ["Si", 0.0411, 0.7067, 0.8532], ["N", 0.5717, 0.9392, 0.6858], ["Si", 0.0562, 0.1318, 0.5627], ["Si", 0.2082, 0.9596, 0.8606], ["O", 0.6623, 0.7098, 0.8888], ["N", 0.3135, 0.341, 0.5248], ["N", 0.3274, 0.7002, 0.5786], ["Si", 0.0741, 0.4821, 0.6154], ["Si", 0.491, 0.9799, 0.8721], ["O", 0.8461, 0.3306, 0.8246], ["Si", 0.4562, 0.3851, 0.5256], ["Si", 0.5777, 0.078, 0.8082], ["Si", 0.6462, 0.912, 0.5807], ["O", 0.8646, 0.3872, 0.5059], ["O", 0.029, 0.3022, 0.6833], ["O", 0.5176, 0.0352, 0.7655], ["O", 0.5388, 0.3797, 0.818], ["Si", 0.6164, 0.7904, 0.927], ["O", 0.9009, 0.6766, 0.8698], ["O", 0.799, 0.2643, 0.5702], ["N", 0.6189, 0.0704, 0.5715], ["N", 0.1927, 0.0495, 0.816], ["O", 0.8569, 0.9309, 0.8123], ["O", 0.1232, 0.7718, 0.699], ["O", 0.1119, 0.4408, 0.4799], ["Si", 0.882, 0.4173, 0.9294], ["O", 0.827, 0.0176, 0.9619], ["O", 0.0734, 0.5693, 0.6559], ["N", 0.1741, 0.0324, 0.568], ["O", 0.2891, 0.5771, 0.5057], ["O", 0.5613, 0.9207, 0.9145], ["O", 0.9438, 0.6594, 0.5129], ["N", 0.709, 0.6585, 0.6908], ["Si", 0.7741, 0.9749, 0.8509], ["N", 0.624, 0.9594, 0.839], ["Si", 0.8456, 0.8897, 0.9393], ["Si", 0.2543, 0.4346, 0.4917], ["O", 0.3977, 0.4678, 0.645], ["Si", 0.1135, 0.0811, 0.7727], ["N", 0.8598, 0.2788, 0.7437], ["O", 0.7223, 0.9131, 0.5365], ["O", 0.8115, 0.1131, 0.8618], ["Si", 0.64, 0.7011, 0.644], ["O", 0.3672, 0.833, 0.4492], ["O", 0.9697, 0.8192, 0.9531], ["Si", 0.1383, 0.5406, 0.9211], ["N", 0.3568, 0.8643, 0.9817], ["N", 0.0381, 0.4534, 0.7918], ["O", 0.8136, 0.0423, 0.7413], ["O", 0.2697, 0.2242, 0.9368], ["O", 0.6603, 0.2954, 0.8784], ["O", 0.7866, 0.5177, 0.913], ["N", 0.2175, 0.1419, 0.6515], ["Si", 0.5992, 0.6065, 0.4876], ["Si", 0.3946, 0.62, 0.5384], ["O", 0.6986, 0.5564, 0.8349], ["O", 0.0156, 0.4729, 0.9323], ["O", 0.8441, 0.8167, 0.7412], ["Si", 0.0019, 0.7673, 0.4811], ["Si", 0.7941, 0.2559, 0.8641], ["Si", 0.1245, 0.1719, 0.8423], ["Si", 0.8508, 0.2445, 0.5227], ["Si", 0.1094, 0.2485, 0.6437], ["Si", 0.2877, 0.0555, 0.6122], ["O", 0.5301, 0.7122, 0.9576], ["O", 0.113, 0.8328, 0.8634], ["O", 0.9401, 0.4263, 0.6068], ["O", 0.6614, 0.5067, 0.7589], ["Si", 0.5287, 0.1958, 0.5821], ["N", 0.4929, 0.1401, 0.8477], ["Si", 0.3381, 0.5535, 0.7773], ["Si", 0.288, 0.1701, 0.6988], ["Si", 0.5425, 0.4456, 0.6336], ["O", 0.6382, 0.6652, 0.4433]]}, "definitions": "The barrier for holes is the channel's valence edge less the insulator's, and that for electrons is the insulator's conduction edge less the channel's. By our own rule, the glass's valence edge passes over one filled level for every 20 anions, which in oxides usually puts it 0.2 to 0.7 eV under the highest, and with nitrogen can put it further. Its conduction edge passes over up to as many empty levels that are spread over fewer than ten atoms.", "notes_on_the_results": {"why_null": "Most of this design's stacks have no gap, so charge can cross their interfaces and pin the line-up. The mean barriers are left null, as are those of each stack with no gap."}, "run_times": ["r²SCAN and HSE06 on the channel's crystal in our DFT code (8 atoms): 40 s on 16 vCPUs (AMD EPYC).", "melt, quench and vibrations of the glass with PET-MAD, 6 runs (118 atoms): 2,823 to 2,901 s each on 4 vCPUs (AMD EPYC).", "r²SCAN relaxation of the glass in our DFT code, 6 runs (118 atoms): 81 to 374 s each on 16 vCPUs (AMD EPYC, Intel Xeon).", "levels of the glass in our DFT code, once with HSE06 and twice with dielectric-dependent PBE0, 6 runs (118 atoms): 159 to 203 s each on 16 vCPUs (AMD EPYC).", "melt and quench of the insulator on the channel with PET-MAD, 10 runs (247 atoms): 630 to 1,449 s each on 16 vCPUs (AMD EPYC, Intel Xeon).", "r²SCAN relaxation of the stack in our DFT code, 10 runs (247 atoms): 194 to 382 s each on 16 vCPUs (AMD EPYC, Intel Xeon)."]}